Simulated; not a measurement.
{"formula": "CrH2P3O10", "space_group": "P2_1/c", "property": "electronic permittivity and Born charges", "method": {"name": "HSE06 perturbation theory, with the ions held, on the structure from r²SCAN+U (U = 1 eV on Cr), in its magnetic order", "program": "dft", "known_error": "In our tests of HSE06 on 15 magnetic insulators, beside four in which it gave no value or didn't finish, the electronic permittivity was typically 6% from the measured one, and no crystal's mean error was much over 10%, except in two compounds of Eu, whose values were 20 and 51% too high, but no tested crystal was molecular or hydrogen-bonded."}, "notes": ["The indices and the reflectance, at normal incidence, hold well below the gap and above the vibrations, and the polarisability is by Clausius and Mossotti's relation. A single permittivity is a mean over directions, and the single index and the reflectance follow from the mean electronic permittivity. The principal indices are listed lowest first, and the birefringence is their spread.", "Tensors have x along a and y in the plane of a and b, and a Born tensor is that of the atom at its site's listed position, with a row for each direction of the field. An element's sites are numbered in the structure's order.", "The structure's stability wasn't tested in HSE06.", "The remaining notes are on the crystal's structure and ground state.", "In our tests on oxides, the gap in r²SCAN with a U missed measured ones by 0.5 eV on average, and was about as often too wide as too narrow.", "r²SCAN+U can choose the wrong magnetic order, or give one to a crystal that really has none."], "caution": "The crystal's structure or ground state is in some doubt; see the notes after the results.", "values": {"electronic_permittivity": 2.58, "refractive_index": 1.61, "principal_refractive_indices": [1.602, 1.609, 1.61], "birefringence": 0.008, "reflectance_below_the_gap": 0.054, "electronic_polarisability_Å3_per_formula_unit": 15.1, "electronic_permittivity_tensor": [[2.58, 0, 0.01], [0, 2.59, 0], [0.01, 0, 2.58]], "born_charges_e": [{"site": "Cr", "mean": 3.37, "tensor": [[3.43, -0.04, 0.39], [0.06, 3.51, -0.07], [-0.02, 0.32, 3.18]]}, {"site": "H1", "mean": 0.76, "tensor": [[0.39, 0.07, -0.18], [0.08, 0.57, -0.28], [-0.35, -0.45, 1.31]]}, {"site": "H2", "mean": 0.67, "tensor": [[0.49, -0.04, 0.02], [0.1, 0.73, 0.43], [0.11, 0.3, 0.78]]}, {"site": "P1", "mean": 3.65, "tensor": [[3.91, 0.33, -0.47], [0.64, 3.69, -0.46], [-0.21, -0.31, 3.35]]}, {"site": "P2", "mean": 3.66, "tensor": [[3.45, -0.07, -0.1], [0, 3.44, -0.27], [0.21, 0.08, 4.08]]}, {"site": "P3", "mean": 3.85, "tensor": [[4.03, -0.78, -0.45], [-0.43, 3.94, 0.14], [0.31, -0.41, 3.59]]}, {"site": "O1", "mean": -1.59, "tensor": [[-2.1, 0.05, -0.81], [-0.02, -1.02, -0.05], [-0.8, -0.01, -1.66]]}, {"site": "O2", "mean": -1.67, "tensor": [[-2.39, 0.71, -0.18], [0.79, -1.44, -0.25], [-0.14, -0.22, -1.17]]}, {"site": "O3", "mean": -1.7, "tensor": [[-1.13, 0.49, 0.28], [0.54, -2.44, -0.16], [0.37, -0.25, -1.52]]}, {"site": "O4", "mean": -1.37, "tensor": [[-0.86, 0.06, 0.02], [0.03, -0.98, 0.02], [-0.13, 0.12, -2.26]]}, {"site": "O5", "mean": -1.71, "tensor": [[-2.41, 0.03, 1.18], [-0.15, -1.14, 0.06], [1.02, 0, -1.57]]}, {"site": "O6", "mean": -1.69, "tensor": [[-1.14, -0.47, 0.32], [-0.31, -1.86, 1.05], [0.1, 1.08, -2.07]]}, {"site": "O7", "mean": -1.59, "tensor": [[-1.06, -0.27, 0.27], [-0.23, -1.25, 0.68], [0.17, 0.68, -2.47]]}, {"site": "O8", "mean": -1.28, "tensor": [[-1.13, -0.44, 0.16], [-0.46, -1.6, 0.46], [0.07, 0.35, -1.1]]}, {"site": "O9", "mean": -1.6, "tensor": [[-1.31, -0.7, 0.23], [-0.46, -2.55, 0.44], [0.04, 0.09, -0.95]]}, {"site": "O10", "mean": -1.77, "tensor": [[-2.19, 0.95, -0.68], [0.87, -1.6, 0.51], [-0.74, 0.55, -1.51]]}]}, "structure": {"cell": {"a": 7.367, "b": 8.723, "c": 12.39, "beta": 113}, "sites": [["Cr", "4e", 0.2452, 0.0682, 0.2063], ["H", "4e", 0.2237, 0.137, 0.4448], ["H", "4e", 0.25, 0.6822, 0.8873], ["P", "4e", 0.1423, 0.1127, 0.7935], ["P", "4e", 0.2081, 0.6179, 0.4781], ["P", "4e", 0.353, 0.1085, 0.6359], ["O", "4e", 0.0108, 0.1447, 0.0761], ["O", "4e", 0.0752, 0.5803, 0.7509], ["O", "4e", 0.1983, 0.2206, 0.3142], ["O", "4e", 0.2025, 0.0826, 0.5085], ["O", "4e", 0.228, 0.0396, 0.7071], ["O", "4e", 0.2564, 0.0286, 0.9135], ["O", "4e", 0.299, 0.5837, 0.6064], ["O", "4e", 0.3237, 0.7541, 0.4555], ["O", "4e", 0.3992, 0.2257, 0.1688], ["O", "4e", 0.4704, -0.0078, 0.3395]], "relaxed_in": "r²SCAN+U (U = 1 eV on Cr)", "starting_structure": "a calculated one from the Materials Project"}, "ground_state": {"method": "r²SCAN+U", "program": "dft", "energy_above_hull_meV_per_atom": 0, "magnetic_order": "ferromagnetic", "kind_of_order_is_decided_in_this_method": false}, "notes_on_the_results": {"notes": ["The remaining notes are on the crystal's structure and ground state.", "The magnetic order is undecided, since the lowest states are too close to rank with confidence."]}, "run_times": {"this_property": ["HSE06 single point (64 atoms, 4 k-points, spin-polarised): 2.2 min on 16 vCPUs (Intel Xeon).", "HSE06 DFPT permittivity and Born charges with their ground state (64 atoms, 4 k-points, further k-points of its own for the field's response, spin-polarised): 9.1 min on 32 vCPUs (Intel Xeon).", "Together these used 5.4 vCPU-hours."]}}